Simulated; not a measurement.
{"formula": "Ti6O2N", "space_group": "P-31m", "property": "surface energy and work function", "of": {"face": "(1 0 -1 0)", "termination": "Ti2O, with Ti2N at 1.48 Å beneath it as cut"}, "method": {"name": "r²SCAN on a slab", "program": "dft", "known_error": "In our r²SCAN tests, work functions were 0.2 eV too low on average and up to 0.7 (37 faces of 16 crystals), and five elements' mean surface energies within 21% of measurement; compounds' are untested."}, "notes": ["The surface stress is rough: in our test on one face of a metal, it went from 0.8 to 1.9 N/m with the mesh and the thickness.", "The cut breaks 49.0 Ti–Ti (2.90 to 3.00 Å) and 16.3 Ti–O (2.11 Å) bonds per nm², for the two new faces together.", "The slab is bare and stoichiometric. A learned potential (PET-OMat) chose its cut and starting positions, from which r²SCAN relaxed it. A reconstruction may have been missed, and no other thickness was tried."], "caution": "The crystal's structure or ground state is in some doubt; see the notes after the results.", "structure": {"cell": {"a": 5.139, "c": 4.765}, "sites": [["Ti", "6k", 0.3312, 0, 0.2562], ["O", "2c", "1/3", "2/3", 0], ["N", "1b", 0, 0, 0.5]], "relaxed_in": "r²SCAN", "starting_structure": "a calculated one, made by putting other elements into a structure from the Materials Project or the Crystallography Open Database and relaxing it with the learned potential PET-OMat", "slab": {"atoms": 27, "thickness_A": 13.4, "surface_cell": {"a": 4.76, "b": 5.14, "gamma": 90.0}}}, "values": {"surface_energy_J_per_m2": 2.12, "work_function_eV": 3.22, "tensile_surface_stress_averaged_over_directions_N_per_m": 0.5, "outer_atoms_move_out_from_slab_middle_A": {"Ti": -0.13, "O": -0.03}}, "ground_state": {"method": "r²SCAN", "program": "dft", "energy_above_hull_meV_per_atom": 23, "magnetic_order": "none"}, "notes_on_the_results": {"notes": ["The remaining notes are on the crystal's structure and ground state.", "Another structure of this formula, one from Alexandria in space group Pnnm, lies 12 meV per atom below the crystal."]}, "run_times": {"this_property": ["The learned potential PET-OMat, first guess at the structure, which DFT may not use (9 atoms): 14 s on 4 vCPUs (AMD EPYC).", "The learned potential PET-OMat, screening and relaxations of candidate slabs, 4 runs (at most 112 atoms): from 69 s (1 face) to 4.9 min (12 faces) on 16 vCPUs (AMD EPYC), summing to 8.9 min.", "r²SCAN relaxation in a fixed cell, 4 runs (cell with vacuum, 6 steps): from 25 s (27 atoms, 64 k-points) to 99 s (36 atoms, 48 k-points) on 16 vCPUs (AMD EPYC), summing to 3.1 min.", "r²SCAN single point, 7 runs: from 8 s (9 atoms, 1,694 k-points) to 85 s (36 atoms, 88 k-points, cell with vacuum) on 16 vCPUs (AMD EPYC), summing to 3.9 min.", "Together these used 4.2 vCPU-hours.", "These runs were for 4 cuts of its faces together."]}}